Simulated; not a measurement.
{"formula": "ZrS2", "space_group": "R-3m", "property": "point defect", "of": {"defect": "Nb on Zr's site"}, "method": {"name": "HSE06 supercell at one k-point, with the atoms held where r²SCAN+rVV10 left them after a search in PBEsol, and corrected for its size", "program": "VASP 6.6.1, with our DFT code for the band gap and the permittivities, and pydefect 0.10.1 for the correction"}, "notes": ["Charges from +1 to −1 were calculated, in a supercell of 48 atoms whose images lie 9.7 Å apart. There, at one mean-value k-point, away from Γ, VASP relaxed eleven defect structures with PBEsol, and then, with r²SCAN+rVV10, the best at each charge that the defect held. A relaxation stops, often at its first step in the second functional, once it is predicted to gain under 4 meV more in the first or 8 meV in the second, and that gain is counted. One that runs out of steps may have up to 50 meV left. The size correction (after Kumagai and Oba) uses a static permittivity of 6 to 43 by axis.", "VASP then ran HSE06 on four of the defect's structures and on the perfect cell, with the atoms held. Those are the states that were stable in r²SCAN or might become so, with any other spin that lay lowest in PBEsol but that neither of the two could hold, and the hybrid hasn't tested any other charge. The valence-band top is the perfect cell's highest level, moved by r²SCAN's step from its k-point to the true top, and the gap of 1.6 eV is HSE06's by our DFT code.", "Where Nb has a partly filled d or f shell, its levels are less sure, since its structures and spins come from semilocal functionals, and a hybrid too can misplace such a shell.", "Each charge's spin was chosen at a k-point that splits degenerate levels, and in PBEsol unless another came close there, so a higher one may be the true one. Only the nearest neighbours are listed, so longer bonds may be left out.", "The remaining notes are on the crystal's structure and ground state.", "The gap in r²SCAN+rVV10 is typically 20 to 30% too narrow, by our tests."], "caution": "Some of these results are doubtful; see the notes after them.", "structure": {"cell": {"a": 3.676, "c": 35.553}, "sites": [["Zr", "6c", 0, 0, 0.0824], ["S", "6c", 0, 0, 0.2104], ["S", "6c", 0, 0, 0.3752]], "relaxed_in": "r²SCAN+rVV10", "starting_structure": "a calculated one from the Alexandria database"}, "values": {"host_band_gap_eV": 1.63, "stable_charges": [1, 0, -1], "transition_levels": [{"charges": "+1/0", "above_valence_band_eV": 0.96, "below_conduction_band_eV": 0.67}, {"charges": "0/-1", "above_valence_band_eV": 1.58, "below_conduction_band_eV": 0.06}]}, "ground_state": {"method": "r²SCAN+rVV10", "program": "our DFT code", "energy_above_hull_meV_per_atom": 0, "magnetic_order": "none"}, "notes_on_the_results": {"notes": ["As the Fermi level rises through the gap, the defect's charge goes from +1 to 0, then −1. (+1/0) lies 0.96 eV above the valence-band top and 0.67 eV below the conduction-band bottom. (0/−1) lies 1.58 eV above the valence-band top and 0.06 eV below the conduction-band bottom.", "Counting from the valence-band top, the study from r²SCAN+rVV10's energies, in the same gap, has (+1/0) at 1.03 eV; (0/−1) unsettled at 1.54 eV. That study's energy at a charge of 0 isn't plain r²SCAN's, whose self-interaction tends to spread a carrier. The trapped electron's energy is taken from its orbital, as calculated in the same structure without that carrier.", "At a charge of +1, it has 6 S at 2.45 to 2.52 Å, where Zr had 6 S at 2.57 Å. At a charge of 0, with one unpaired electron and 79% of the atoms' spin on one Nb, it has 6 S at 2.47 to 2.54 Å, where Zr had 6 S at 2.57 Å. At a charge of −1, with two unpaired electrons and 76% of the atoms' spin on one Nb, it has 6 S at 2.52 to 2.59 Å, where Zr had 6 S at 2.57 Å.", "With self-interaction taken out, the study in r²SCAN traps an electron 0.60 eV from the conduction-band bottom, at a charge of 0. Methods can differ by half an eV or more on such a carrier, even on one structure.", "The level (0/−1) lies so near the conduction-band bottom that the charge −1 may not be stable."], "on_the_method": {"known_error": "Twenty donors' levels were 0.13 eV from measured ones on average, but the eight deeper than 0.1 eV were 0.3 off and the worst 1.2."}}, "run_times": {"this_property": ["Our DFT code, r²SCAN single point, 2 runs (6 atoms): 6 s (100 k-points) and 7 s (338 k-points) on 4 vCPUs (AMD EPYC).", "Our DFT code, r²SCAN single point with band energies, 3 runs (6 atoms, 100 k-points): from 5 s (bands at 8 k-points) to 9 s (bands at 61 k-points) on 4 vCPUs (AMD EPYC), summing to 20 s.", "Our DFT code, HSE06 single point with band energies, 2 runs (6 atoms, 121 k-points): 61 s (bands at 1 k-point) and 64 s (bands at 2 k-points) on 16 vCPUs (Intel Xeon).", "Our DFT code, r²SCAN single point with band energies (6 atoms, 128 k-points, bands at 4 k-points): 9 s on 4 vCPUs (Intel Xeon).", "Our DFT code, r²SCAN DFPT Γ-point phonons, permittivity and Born charges with their ground state (6 atoms, 121 k-points, 392-point k-mesh for the density and further k-points of its own for the field's response): 33 s on 16 vCPUs (Intel Xeon).", "pydefect, finite-size charge corrections, 19 runs: 2 to 4 s each on 4 vCPUs (Intel Xeon), summing to 49 s.", "Its runs, timed or not, include those on the perfect crystal, and the semilocal search for the defect's structures."]}}